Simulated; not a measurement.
{"formula": "Sc2IrO6", "space_group": "P4_2/mnm", "property": "refractive index and optical absorption", "method": {"name": "r²SCAN by independent particles, moved to HSE06's gap, without excitons, local fields, phonons or spin–orbit coupling", "program": "dft", "known_error": "We have no test on magnets, and in our tests on 54 other crystals with direct gaps over 1.2 eV, it missed the refractive index measured below the gap by 3% on average."}, "notes": ["Spin–orbit coupling, which is left out, may change the gap and this spectrum.", "The onsets share the error of HSE06's gap. In our one test on a magnet of a 4d or 5d metal HSE06's gap was about 2 eV wider than the measured one, and in 44 magnetic insulators of 3d metals it missed by 0.7 eV on average.", "The remaining notes are on the crystal's structure and ground state.", "The ground state's band edges weren't searched for again with spin–orbit coupling, so its gap with that may be too wide. The ground state's two gaps alone don't show whether spin–orbit coupling has inverted the bands.", "The magnetic orders were compared without spin–orbit coupling, which is strong on Ir, and can change which is lowest.", "r²SCAN can choose the wrong magnetic order, or give one to a crystal that really has none."], "caution": "Some of these results are doubtful; see the notes after them.", "structure": {"cell": {"a": 4.741, "c": 9.351}, "sites": [["Sc", "4e", 0, 0, 0.3332], ["Ir", "2a", 0, 0, 0], ["O", "4f", 0.2887, 0.2887, 0], ["O", "8j", 0.3097, 0.3097, 0.3467]], "relaxed_in": "r²SCAN", "starting_structure": "a calculated one from the Alexandria database"}, "values": {"refractive_index_at_long_wavelengths": 2.7, "electronic_permittivity": 7.3, "refractive_index_at_589_nm": 3.32, "refractive_index_at_589_nm_by_polarisation": {"across c": 3.41, "along c": 3.15}, "birefringence_at_long_wavelengths": 0.108, "birefringence_at_589_nm": 0.277, "abbe_number": null, "onset_of_direct_absorption_at_1_per_μm_eV": 1.6, "onset_above_band_gap_eV": 0.08, "onset_of_direct_absorption_at_10_per_μm_eV": 1.92, "direct_absorption_at_589_nm_per_μm": 6.7, "efficiency_of_an_ideal_solar_cell_0.5_μm_thick_by_direct_absorption_percent": 28.4}, "ground_state": {"method": "r²SCAN", "program": "dft", "energy_above_hull_meV_per_atom": 47, "magnetic_order": "antiferromagnetic"}, "notes_on_the_results": {"notes": ["Every transition is moved up by 1.19 eV, which makes the least direct gap 1.58 eV, as in HSE06. The band gap in HSE06 is 1.52 eV, and without phonons nothing is absorbed between the two.", "The transition across r²SCAN's least direct gap is weak: its Kane energy 2|p|²/m is 0.06 eV, as a mean over polarisations (0.09 across c and 0.00 along c). The first transition at that point whose mean Kane energy is 1 eV or more lies 2.45 eV higher.", "Some polarisation reaches 1 per μm at 1.58 eV, and at 1.97 eV all of them do, a spread of 0.38 eV. By axis, it is first reached at 1.59 eV across c and 1.97 eV along c.", "Up to 9 eV, the mean ε₂, smoothed, has peaks of 9.6 at 2.4 eV, 7.4 at 3.7 eV and 6.3 at 8.0 eV.", "Light of 589 nm lies above the direct gap, so the index there is the real part of a complex one, which we haven't tested and which can change fast with the wavelength. The mean index doesn't rise from 656 nm to 486, where it is 3.19 and 2.10, so it has no Abbe number.", "Sunlight (AM1.5G) offers 28.2 mA/cm² above the band gap of 1.52 eV, of which a film 500 nm thick on a mirror, with no reflection at its front, absorbs 25.2 by direct transitions. With only the radiative loss of a perfect absorber with that gap, a film's efficiency would be 28.4%. That is as uncertain as the absorption near the edge.", "The shift exceeds the gap that it corrects, so the strength of the absorption near the edge is uncertain. Where that absorption is strong, the index is uncertain too, even at long wavelengths. In a magnet one shift for all transitions is crude, and those within an ion's own shell, which colour many such crystals, are missing. If p, d or f levels of Ir form a band edge, spin–orbit coupling mixes them, which can brighten a weak or forbidden transition, though not one that parity forbids, and can shrink the spread between polarisations.", "The order of its spins splits polarisations that the given structure makes alike, so the spread of the onsets is unsure, and the birefringence may owe something to that order.", "HSE06 can hold up moments and open a false gap in a compound of a 4d or 5d metal that is really a metal, as many ruthenates and molybdates are.", "The remaining notes are on the crystal's structure and ground state.", "Without a U, the gap in r²SCAN of a compound with moments on an open d shell can be several times too narrow."]}, "run_times": {"this_property": ["HSE06 single point with band energies (36 atoms, 3×3×3 k-mesh, bands at 8 k-points, spin-polarised): 67 s on 32 vCPUs (AMD EPYC).", "r²SCAN single point with independent-particle optics, 2 runs (36 atoms, 96 k-points, spin-polarised): 33 s (1 k-point for the optics, 101 empty bands) and 23 min (156 empty bands) on 16 vCPUs (AMD EPYC).", "Together these used 7.0 vCPU-hours."]}}